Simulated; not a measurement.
{"formula": "LuY3S4", "space_group": "C2/m", "property": "optical response and colour of a metal", "method": {"name": "r²SCAN", "program": "dft", "known_error": "In our tests on 21 metals, its reflectance near 633 nm missed the measured one by 4 percentage points in the median, but by 19 to 28 in copper, TiN and AuAl₂, and in an earlier test by 38 in VN."}, "notes": ["The spectrum is that of independent particles, without local fields or spin–orbit coupling. The free electrons' damping isn't calculated, but taken as 0.1 eV. The transitions between bands are smeared by 0.1 eV, and their lifetimes, which would smooth peaks and dips, are left out.", "A reflectance is a flat surface's at normal incidence, and the colour is that of its mirror reflection in daylight. They and ε are means over polarisations. The film is free-standing and has that mean ε, and the sunlight is AM1.5G. The sphere is far smaller than the wavelength, and a value for a range is a mean over photon energy.", "The lowest plasmon is taken as the first energy at which ε₁ rises through zero with an ε₂ under 2, or under 5 if that zero is sharp. The strongest peak of energy loss can lie far higher."], "structure": {"cell": {"a": 12.872, "b": 3.875, "c": 6.722, "beta": 100}, "sites": [["Lu", "2a", 0, 0, 0], ["Y", "2d", 0, 0.5, 0.5], ["Y", "4i", 0.2472, 0, 0.7459], ["S", "4i", 0.1232, 0, 0.367], ["S", "4i", 0.3783, 0, 0.1189]], "relaxed_in": "r²SCAN", "starting_structure": "a guess, made by putting other elements into another crystal's structure, and relaxing or resizing it with learned potentials"}, "values": {"unscreened_plasma_energy_of_free_electrons_eV": 6.23, "least_unscreened_plasma_energy_over_polarisations_eV": 5.78, "polarisation_of_plasmon_and_onset": "in the direction in which the crystal conducts best", "lowest_plasmon_eV": 3.1, "interband_onset_eV": null, "width_of_clear_window_above_plasmon_eV": 0.0, "reflectance_percent": {"450 nm": 45, "550 nm": 79, "633 nm": 87, "650 nm": 88}, "permittivity_at_633_nm": {"ε1": -8.0, "ε2": 1.9}, "interband_ε2": {"0.5 eV": 24, "0.75 eV": 6.2, "1 eV": 3.0, "1.25 eV": 2.2, "1.5 eV": 1.7, "2 eV": 1.3, "3 eV": 1.2, "5 eV": 2.9}, "plasmonic_quality_−ε1/ε2_at_633_nm": 4.3, "colour_CIELAB": {"L*": 91, "a*": -4, "b*": 28, "C*": 29}, "sunlight_absorbed_by_an_opaque_piece_percent": 20, "daylight_through_a_10_nm_film_percent": 76, "width_of_hyperbolic_range_eV": 0.0, "absorption_of_a_small_sphere_in_water_um2_per_um3": {"400 to 700 nm": 69, "700 to 1350 nm": 2.0}, "mean_interband_ε2_from_800_to_2500_nm": 5.2}, "ground_state": {"method": "r²SCAN", "program": "dft", "energy_above_hull_meV_per_atom": 2, "magnetic_order": "none"}, "notes_on_the_results": {"notes": ["The free electrons' plasma energy is 6.23 eV (6.5 at 11° from a, 6.4 along b and 5.8 at 21° from c). The plasmon is given for light polarised in the direction in which the crystal conducts best. With the transitions between bands, the lowest plasmon lies at 3.10 eV, where that polarisation's ε₁ rises through zero and ε₂, with the free electrons' part, is 1.3.", "For light polarised in the direction in which the crystal conducts best, the ε₂ of the transitions between bands is already over 1 at 0.3 eV, the lowest energy that is looked at, so no onset is given. But it falls under 1 higher up. Counting only energies below 5 eV, it stays there longest from 3.36 eV, and that stretch ends at 4.36 eV. It is over 1 at the plasmon, so no clear window, in which it would stay under 1, opens there.", "Between 0.5 and 5 eV, a small sphere of it in water absorbs with its most prominent peak at 2.40 eV, where its cross-section for each volume is 172 μm² per μm³ and ε is −3.4 + 1.5i. The sphere's plasmon needs ε₁ near −3.5 and a small ε₂."]}, "run_times": {"this_property": ["r²SCAN single point with independent-particle optics (8 atoms, 432 k-points, 112 bands, k·p interpolation between the k-points): 4.5 min on 4 vCPUs (Intel Xeon)."]}}